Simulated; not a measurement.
{"formula": "C8H5F3N2", "space_group": "P3_2", "property": "band gap under pressure", "method": {"name": "r²SCAN+rVV10, from cells of slightly less and more volume with the shape and atoms relaxed, at 0 K", "program": "dft", "known_error": "In our tests of r²SCAN on nine mostly stiff crystals without moments, the gap's dE/d ln V was on average 1.0 eV from the measured one and its dE/dP 7 meV per GPa, though a soft crystal's error per GPa can be many times that."}, "notes": ["Its molecules, chains or layers are only weakly bound to one another, so the modulus, and any slope per GPa, is rough.", "The remaining notes are on the crystal's structure and ground state.", "In a crystal of molecules, the gap in r²SCAN+rVV10 was typically 35 to 45% narrower than by G₀W₀ in our tests."], "values": {"gap_slope_with_pressure_meV_per_GPa": -117, "gap_slope_with_log_volume_eV": 1.34, "least_direct_gap_slope_with_log_volume_eV": 1.34, "hydrostatic_bulk_modulus_GPa": 11.4}, "structure": {"cell": {"a": 12.37, "c": 4.175}, "sites": [["C", "3a", -0.0033, 0.4371, 0], ["C", "3a", 0.0817, 0.298, 0.066], ["C", "3a", 0.0966, 0.524, 0.1767], ["C", "3a", 0.1823, 0.3856, 0.2486], ["C", "3a", 0.1875, 0.4982, 0.301], ["C", "3a", 0.3037, 0.0948, 0.1183], ["C", "3a", 0.3329, 0.0115, 0.2774], ["C", "3a", 0.3886, 0.2164, 0.9628], ["H", "3a", 0.0357, 0.9031, 0.3534], ["H", "3a", 0.1053, 0.6139, 0.2264], ["H", "3a", 0.114, 0.7484, 0.6794], ["H", "3a", 0.2626, 0.5683, 0.4458], ["H", "3a", 0.5303, 0.0736, 0.2425], ["N", "3a", 0.05, 0.1806, 0.9736], ["N", "3a", 0.1828, 0.0564, 0.1388], ["F", "3a", 0.3254, 0.2507, 0.7624], ["F", "3a", 0.4461, 0.3104, 0.1768], ["F", "3a", 0.4799, 0.2136, 0.7964]], "relaxed_in": "r²SCAN+rVV10", "starting_structure": "a measured one from the Crystallography Open Database"}, "ground_state": {"method": "r²SCAN+rVV10", "program": "dft", "energy_above_hull_meV_per_atom": 294, "band_gap_eV": 3.44, "magnetic_order": "none"}, "notes_on_the_results": {"notes": ["With 2% less and more volume (steps of 0.02 in ln V), and the shape and atoms relaxed, the pressure changes by +0.25 and −0.21 GPa, which is a bulk modulus of 11.4 GPa. Each 1% of volume changes a by 0.25% and c by 0.49%.", "The r²SCAN+rVV10 gap changes by −28 meV when squeezed and by +26 meV when stretched, so dE/d ln V is 1.34 eV and dE/dP is −117.2 meV per GPa.", "The gap stays direct, so the least direct gap has nearly the same slope.", "The remaining notes are on the crystal's structure and ground state.", "Its volume ends 7% smaller than in the measured structure from which it began. The calculation leaves out thermal and zero-point expansion."]}, "run_times": {"this_property": ["r²SCAN+rVV10 relaxation in a fixed cell, 7 runs (54 atoms, 81 k-points): from 17 s (1 step) to 72 s (8 steps) on 16 vCPUs, summing to 5.4 min.", "r²SCAN+rVV10 single point with band energies, 3 runs (54 atoms, 18 k-points, bands at 34 k-points): 21 to 31 s each on 16 vCPUs (Intel Xeon), summing to 73 s.", "Together these used 1.8 vCPU-hours."]}}